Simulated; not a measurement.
{"formula": "CaMg5S6", "space_group": "C2/m", "property": "spin–orbit splittings at the band edges", "method": {"name": "r²SCAN with spin–orbit coupling", "program": "dft", "known_error": "In our tests on 11 semiconductors with no atom heavier than tellurium, r²SCAN's split-off energies were typically 5% under the measured ones (in Carrier and Wei, arXiv:cond-mat/0403409), while its gaps are usually too narrow, and its spin splittings have had only one test against measurement (Sakano et al., arXiv:1205.3005)."}, "notes": ["The bands, and so the gap, were made self-consistent with spin–orbit coupling, with no atom moved.", "The crystal has an inversion, which with time reversal keeps every level twofold, so no band's spins are split.", "Coordinates of k are in the reciprocal axes of the conventional cell.", "The remaining notes are on the crystal's structure and ground state.", "The gap in r²SCAN is typically 20 to 30% too narrow, by our tests."], "values": {"r²SCAN_gap_without_the_coupling_eV": 3.78, "r²SCAN_gap_with_the_coupling_eV": 3.75, "valence_top_at": "Γ", "conduction_bottom_at": "zone-boundary point k = (0.5, 0.5, −0.5)", "valence_split_off_energy_eV": 0.09, "valence_spin_splitting_meV": 0, "valence_spin_splitting_coefficient_α_eV_Å": 0, "conduction_spin_splitting_meV": 0, "conduction_spin_splitting_coefficient_α_eV_Å": 0}, "structure": {"cell": {"a": 6.482, "b": 11.235, "c": 6.477, "beta": 109.46}, "sites": [["Ca", "2a", 0, 0, 0], ["Mg", "2d", 0, 0.5, 0.5], ["Mg", "4g", 0, 0.3324, 0], ["Mg", "4h", 0, 0.1666, 0.5], ["S", "4i", 0.2592, 0, 0.7395], ["S", "8j", 0.2408, 0.3267, 0.7446]], "relaxed_in": "r²SCAN", "starting_structure": "a calculated one from the Alexandria database"}, "ground_state": {"method": "r²SCAN", "program": "dft", "energy_above_hull_meV_per_atom": 22, "magnetic_order": "none"}, "notes_on_the_results": {"notes": ["Without the coupling, the valence edge at Γ has three levels within 33 meV. With it, the second pair of levels there lies 20 meV lower than the first, and the third 103 meV lower. That fits one threefold level which the crystal field has split, with a split-off energy of 90 meV, though the levels' orbitals weren't examined.", "Without the coupling, the conduction edge isn't a threefold level that lies clear of the other bands, so it gets no split-off energy."]}, "run_times": {"this_property": ["r²SCAN+SOC single point with band energies (12 atoms, 36 k-points, with a search for the band edges over many further k-points): 11 s on 16 vCPUs (AMD EPYC)."]}}